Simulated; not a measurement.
{"formula": "Cs3TeF", "space_group": "Pm-3m", "property": "band gap", "method": {"name": "HSE06, without phonons or spin–orbit coupling, but for the values that name the coupling", "program": "dft", "known_error": "In our tests on 150 semiconductors to which it gave 1 to 4 eV, HSE06 missed the measured gap by 0.3 eV on average, and was up to about 1 eV too narrow in ionic ones."}, "notes": ["The change that spin–orbit coupling makes to the gap is from HSE06 made self-consistent with it.", "In our tests on 16 gaps under 4 eV, HSE06 with the coupling was 0.2 eV narrower than measured on average, and it can be 1 eV narrower in an ionic crystal."], "values": {"band_gap_eV": 3.16, "gap_type": "direct", "valence_top_at": "Γ", "conduction_bottom_at": "Γ", "least_direct_gap_eV": 3.16, "band_gap_with_spin_orbit_eV": 2.92, "least_direct_gap_with_spin_orbit_eV": 2.92}, "structure": {"cell": {"a": 5.775}, "sites": [["Cs", "3c", 0, 0.5, 0.5], ["Te", "1a", 0, 0, 0], ["F", "1b", 0.5, 0.5, 0.5]], "relaxed_in": "r²SCAN+rVV10", "starting_structure": "a calculated one from the Alexandria database"}, "ground_state": {"method": "r²SCAN+rVV10", "program": "dft", "energy_above_hull_meV_per_atom": 0, "band_gap_eV": 2.75, "band_gap_with_spin_orbit_eV": 2.53, "magnetic_order": "none"}, "run_times": {"this_property": ["HSE06 single point with band energies (5 atoms, 54 k-points, bands at 1 k-point): 7 s on 16 vCPUs (Intel Xeon).", "HSE06 single point (5 atoms, 3×3×3 k-mesh): 5 s on 16 vCPUs (Intel Xeon).", "HSE06+SOC single point (5 atoms, 3×3×3 k-mesh): 22 s on 16 vCPUs (Intel Xeon).", "Together these used 9.1 vCPU-minutes."]}}